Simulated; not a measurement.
{"formula": "KTl2TmCl6", "space_group": "R-3", "property": "relaxed structure and formation energy", "method": {"name": "r²SCAN+rVV10", "program": "Our DFT code, and our DFT code for spin–orbit coupling"}, "notes": ["A learned potential took the relaxation's first steps, and DFT finished it. No distortion of lower symmetry was looked for, except any that an order of spins or orbitals brings, so the crystal may be unstable against one.", "The values with spin–orbit coupling rest on a further run, with no atom moved. All the others leave it out. In our tests on six compounds, our DFT code and VASP differed by 0.01 eV per atom on average in the coupling's effect on the formation energy.", "The hull is built from a list of measured and predicted phases of these elements, in the same method. Most of those were relaxed by a learned potential and then loosely by DFT, which in a few left the potential's cell as it was.", "Our list of phases has no other structure of this formula, so none was compared.", "Tm is calculated as trivalent, with its 4f electrons held in the core, so their moment and levels are left out. Its PAW file is pslibrary's, regenerated with an added f projector that was set by agreement with VASP.", "The gap in r²SCAN+rVV10 is usually too narrow, unless a real 4f level lies inside it.", "With spin–orbit coupling a gap in r²SCAN+rVV10 is usually too narrow, so it needn't be nearer the real one than the gap without."], "caution": "Some of these results are doubtful; see the notes after them.", "values": {"formation_energy_eV_per_atom": -2.043, "energy_above_hull_meV_per_atom": 17, "band_gap_eV": 4.46, "gap_is_direct": true, "least_direct_gap_eV": 4.46, "density_g_per_cm3": 4.47, "volume_Å3_per_atom": 30.79, "magnetic_order_without_4f_moments": "none", "formation_energy_with_spin_orbit_eV_per_atom": -2.006, "band_gap_with_spin_orbit_eV": 4.18, "least_direct_gap_with_spin_orbit_eV": 4.18, "dimensions_of_bonding": 3, "is_polar": false, "nearest_neighbours_Å": {"Tm–Cl": 2.58, "K–Cl": 3.03, "Tl–Cl": 3.19}, "neighbours": {"K": "6 Cl at 3.03 Å [KCl₆ octahedron, angles 78 to 102°]", "Tl": "6 Cl (3 at 3.19 and 3 at 3.29 Å)", "Tm": "6 Cl at 2.58 Å [TmCl₆ octahedron]", "Cl": "1 Tm at 2.58 Å, 1 K at 3.03 Å and 2 Tl at 3.19 and 3.29 Å"}, "lowest_mixture_of_other_formulas": [{"formula": "Tl3TmCl6", "space_group": "P2_1/c", "share_of_atoms": 0.5, "formation_energy_eV_per_atom": -1.827, "structure_is_from": "OQMD"}, {"formula": "K2TmCl5", "space_group": "Pnma", "share_of_atoms": 0.4, "formation_energy_eV_per_atom": -2.563, "structure_is_by_analogy": true}, {"formula": "TlCl", "space_group": "Pm-3m", "share_of_atoms": 0.1, "formation_energy_eV_per_atom": -1.214, "structure_is_from": "the Materials Project"}], "energy_above_that_mixture_meV_per_atom": 17}, "structure": {"cell": {"a": 7.884, "c": 17.158}, "sites": [["K", "3a", 0, 0, 0], ["Tl", "6c", 0, 0, 0.2641], ["Tm", "3b", 0, 0, 0.5], ["Cl", "18f", 0.0454, 0.286, 0.5879]], "relaxed_in": "r²SCAN+rVV10", "before_relaxation": {"source": "a calculated one from the Alexandria database", "space_group": "R3", "cell": {"a": 7.763, "c": 19.546}, "sites": [["K", "3a", 0, 0, 0], ["Tl", "3a", 0, 0, 0.2137], ["Tl", "3a", 0, 0, 0.7197], ["Tm", "3a", 0, 0, 0.5069], ["Cl", "9b", 0.0374, 0.7538, 0.5902], ["Cl", "9b", 0.0859, 0.3569, 0.1019]]}}, "notes_on_the_results": {"notes": ["The crystal's relaxation moved far from the starting structure.", "The crystal's relaxation began in space group R3 with 10 atoms in the primitive cell, and ended within 0.03 Å of the higher symmetry of space group R-3.", "Through its 6 Cl, Tl shares a face with 1 Tm, edges with 3 Tl, and corners with 3 Tm. Through its 6 Cl, Tm shares faces with 2 Tl, and corners with 6 Tl. That count leaves out K.", "The formation energy is relative to bcc K, hcp Tl, hcp Tm (with weak ferromagnetic 5d moments in r²SCAN+rVV10; another order or stacking of that metal may lie slightly lower) and Cl₂ molecules.", "Formation energies here have false steps from one lanthanide to the next. The energy above the hull mostly cancels these steps. These calculations overstate the lanthanides' contraction. In our r²SCAN tests against measured cells, insulators' volumes were typically 2% too large with Pr or Nd and 1 to 2% too small with Dy to Tm, against 0.5% too large with Y, La or Lu. Tm's empty 4f level may really lie below the conduction band, and narrow the gap.", "No moments survive from a start with parallel spins.", "The band gap is direct, at the zone-boundary point k = (0, 0, 1.5). Here k is in the reciprocal axes of the conventional cell.", "The earlier builds can't add it with PAW files that hold 4f electrons in the core. The two runs' gaps are 4.18 eV with the coupling and 4.46 eV without it, and the gap that is given adds that change to the ground state's own."], "on_the_method": {"known_error": "On compounds with a large volume per atom in our tests, it missed measured formation enthalpies by 0.06 eV per atom and volumes by 1.7% on average. Its competing phases and elements may have used any of our builds. Put on one zero, their energies agreed within 0.13 meV per atom in nine of ten, but about one magnetic run in fifty ended in another state."}}, "run_times": {"relaxation_and_ground_state": ["The learned potential PET-OMat, first guess at the structure, which DFT may not use (10 atoms): 10 s on 4 vCPUs (Intel Xeon).", "Our DFT code, r²SCAN+rVV10 single point (10 atoms, 3×3×3 k-mesh, spin-polarised): 24 s on 4 vCPUs (Intel Xeon).", "Our DFT code, r²SCAN+rVV10 relaxation (10 atoms, 3×3×3 k-mesh, 10 steps): 41 s on 4 vCPUs (Intel Xeon).", "Our DFT code, r²SCAN+rVV10 relaxation, 2 runs (10 atoms, 2 steps): 5 s (50 k-points) and 9 s (5×5×5 k-mesh) on 16 vCPUs (Intel Xeon).", "Our DFT code, r²SCAN+rVV10 single point with band energies (10 atoms, 50 k-points, bands at 47 k-points): 8 s on 16 vCPUs (Intel Xeon).", "Our DFT code, r²SCAN+rVV10 single point with band energies (10 atoms, 50 k-points, bands at 3 k-points): 13 s on 4 vCPUs (Intel Xeon).", "Our DFT code, r²SCAN+rVV10 single point with band energies (10 atoms, 3×3×3 k-mesh, bands at 8 k-points): 10 s on 4 vCPUs (Intel Xeon).", "Our DFT code, r²SCAN+rVV10+SOC single point with band energies (10 atoms, 3×3×3 k-mesh, bands at 8 k-points, with a search for the band edges over many further k-points): 61 s on 4 vCPUs (Intel Xeon).", "Together these used 16 vCPU-minutes."]}}